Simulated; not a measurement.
{"formula": "TaCuGa2", "space_group": "P4/mmm", "property": "relaxed structure and formation energy", "method": {"name": "r²SCAN", "program": "dft", "known_error": "On alloys and other crystals with few anions or none in our tests, it missed measured formation enthalpies by 0.05 eV per atom and volumes by 1.5% on average. Its competing phases and elements may have used any of our builds. Put on one zero, their energies agreed within 0.13 meV per atom in nine of ten, but about one magnetic run in fifty ended in another state."}, "notes": ["A learned potential took the relaxation's first steps, and DFT finished it. No distortion of lower symmetry was looked for, except any that an order of spins or orbitals brings, so the crystal may be unstable against one.", "The values with spin–orbit coupling rest on a further run, with no atom moved. All the others leave it out.", "The hull is built from a list of measured and predicted phases of these elements, in the same method. Most of those were relaxed by a learned potential and then loosely by DFT, which in a few left the potential's cell as it was.", "In our tests the cohesive energies of 22 transition metals missed by 0.4 eV per atom on average, and a compound carries its elements' errors in proportion.", "The states at the Fermi level are averaged over about 0.1 eV.", "The formation energy is relative to bcc Ta, fcc Cu and α-Ga.", "Our list of phases has no other structure of this formula, so none was compared."], "structure": {"cell": {"a": 3.925, "c": 3.78}, "sites": [["Ta", "1a", 0, 0, 0], ["Cu", "1c", 0.5, 0.5, 0], ["Ga", "2e", 0, 0.5, 0.5]], "relaxed_in": "r²SCAN", "before_relaxation": {"source": "a calculated one from the Alexandria database", "space_group": "P4/mmm", "cell": {"a": 3.966, "c": 3.815}, "sites": [["Ta", "1a", 0, 0, 0], ["Cu", "1c", 0.5, 0.5, 0], ["Ga", "2e", 0, 0.5, 0.5]]}}, "values": {"formation_energy_eV_per_atom": -0.2, "energy_above_hull_meV_per_atom": 41, "cohesive_energy_eV_per_atom": 4.58, "band_gap_eV": 0.0, "states_at_fermi_level_per_eV_per_atom": 0.2, "unenhanced_sommerfeld_coefficient_mJ_per_K2_per_mol_of_atoms": 0.46, "density_g_per_cm3": 10.95, "volume_Å3_per_atom": 14.56, "magnetic_order": "none", "formation_energy_with_spin_orbit_eV_per_atom": -0.197, "band_gap_with_spin_orbit_eV": 0.0, "states_at_fermi_level_with_spin_orbit_per_eV_per_atom": 0.2, "dimensions_of_bonding": 3, "is_polar": false, "nearest_neighbours_Å": {"Cu–Ga": 2.72, "Ta–Ga": 2.72}, "neighbours": {"Ta": "8 Ga at 2.72 Å and 4 Cu at 2.78 Å [cuboctahedron]", "Cu": "8 Ga at 2.72 Å and 4 Ta at 2.78 Å [cuboctahedron]", "Ga": "4 Ta at 2.72 Å, 4 Cu at 2.72 Å and 4 Ga at 2.78 Å [cuboctahedron]"}, "shortest_distances_of_other_pairs_Å": {"Ta–Ta": 3.78, "Cu–Cu": 3.78}, "lowest_mixture_of_other_formulas": [{"formula": "Ta2CuGa3", "space_group": "P6_3/mmc", "share_of_atoms": 0.75, "formation_energy_eV_per_atom": -0.283, "structure_is_from": "Alexandria"}, {"formula": "CuGa", "space_group": "C2/m", "share_of_atoms": 0.25, "formation_energy_eV_per_atom": -0.116, "structure_is_from": "our own calculations"}], "energy_above_that_mixture_meV_per_atom": 41}, "notes_on_the_results": {"notes": ["The relaxed crystal is itself among the listed phases, one from Alexandria.", "No lower state came from starting with parallel spins."]}, "run_times": {"relaxation_and_ground_state": ["The learned potential PET-MAD, first guess at the structure, which DFT may not use (4 atoms): 9 s on 4 vCPUs (AMD EPYC).", "r²SCAN single point, 4 runs (4 atoms): from 3 s (150 k-points, spin-polarised) to 9 s (588 k-points, light settings) on 4 vCPUs, summing to 27 s.", "r²SCAN relaxation, 2 runs (4 atoms, 4 steps): 5 s (640 k-points) and 18 s (3,456 k-points) on 4 vCPUs.", "r²SCAN single point with band energies (4 atoms, 686 k-points, bands at 333 k-points): 12 s on 4 vCPUs (Intel Xeon 6975P-C).", "r²SCAN single point with density of states (4 atoms, 2,662 k-points): 20 s on 4 vCPUs (Intel Xeon Platinum 8259CL).", "r²SCAN+SOC single point with density of states (4 atoms, 2,662 k-points): 84 s on 4 vCPUs (AMD EPYC 7R43).", "Together these used 12 vCPU-minutes."]}}